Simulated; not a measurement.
{"film": "amorphous In–Ga–Zn oxide (In:Ga:Zn = 2:3:1)", "defect": "an oxygen vacancy", "method": "Plane-wave PAW DFT in VASP 6.6.1, with the potentials In_d, Ga_d_GW, Zn, O and H, at 450 eV, in a periodic amorphous cell of about 72 metal atoms, made self-consistent at the one k-point (¼, ¼, ¼). Each run begins with a rough one in PBEsol, which in a charged cell gives a BRMIX warning, as it starts from neutral atoms. Every run is a single point at a structure that r²SCAN relaxed in our DFT code, in a cell that a learned potential had quenched. A defect's structure is a minimum from a search about one site. It needn't be the lowest there, nor its charge the stable one. The cell has one defect for about 100 O, and a uniform background cancels any charge. Its O are matched to the perfect film's by the least movement, which also names any vacant site, and a distance from the defect is from the nearest of that site and its H. r²SCAN and LAK are meta-GGAs, and HSE06 is a screened hybrid. A quadrupole coupling, as NMR sees it, is C_Q = eQV_zz/h, where V_zz is the largest principal value in size of the electric field gradient at the nucleus, with the atoms at rest and no spin. η is that tensor's asymmetry, from 0 to 1, and near 1 the sign of C_Q means little. Q is 2.85783 for ²H, −25.58 for ¹⁷O, 772 for ¹¹⁵In, 107 for ⁷¹Ga and 122 for ⁶⁷Zn, in mb (Pyykkö, Mol. Phys. 116, 1328, 2018), the last good to 8%. The cores are frozen, so their polarisation is left out. The atoms described are any H, any hydroxyl's O, the nearest metal to any H on metal and, where electrons are trapped, the nearby metal or pair of metals whose spheres gain most s electrons in r²SCAN. Beside an H, those must also match the metals that hold the electrons in our DFT code. If that leaves no O or no metal, the most changed one is added, which is that within 4 Å whose 1s level the defect moves most, up or down. In, Ga and Zn count as bonded to O within 2.65, 2.35 and 2.5 Å, and to H within 2.45, 2.2 and 2.25, and H to O within 1.3.", "film's_making": "The film is modelled by 8 cubic, periodic and stoichiometric cells of 174 atoms, with no surface and no hydrogen of their own. A learned potential cooled each from a melt, at 10 K/ps from 1,900 to 700 K, at no pressure. r²SCAN relaxed the cells to zero pressure, though a cube keeps a shear stress of about 1 GPa, and aged them: it put a vacancy (neutral, and +2) or a proton at each O, or a hydride beside each metal atom, relaxed, undid that and relaxed again, and kept any form that was over 0.04 eV lower with no O–O or metal–metal bond. A wider search can still find lower ones. A sputtered or ALD film isn't made so, and its structure may differ.", "known_errors": "Against PySCF's r²SCAN with all electrons in 11 small molecules, the gradients at In, Ga and Zn were on average 10 to 12% too small with the usual potentials, and 2 to 4% with semicore ones, which free the next s and p shells. With either they were about 4% too small at O, and 3% too large at H. In four cells of amorphous InGaZnO₄, semicore potentials raised In's by 10%, Ga's by 9% and Zn's by 4%. No value here is corrected for that. In five defects' cells with the usual potentials, a cutoff of 600 eV or four k-points moved an element's in r²SCAN by under 1% on average. No larger cell was tried, and no second code has repeated a film.", "lab_check": "Against seven measured couplings of Zn, Ga and O in crystalline oxides and hydroxides, r²SCAN's median miss was 20%, which misses our bar of 15%, LAK's 20% and HSE06's 18%. r²SCAN's were 20 to 26% too small at three Ga, 43% at the one Zn, and up to 17% too large at three O. With semicore potentials, which we tried afterwards, its median miss was 18%. We found none at In or H, or in a film.", "series": "Quadrupole couplings: oxygen vacancies in amorphous In–Ga–Zn oxide (In:Ga:Zn = 2:3:1)", "cell": {"name": "cell 5, site 133", "atoms_with_no_defect": "In24 Ga36 Zn12 O102", "side_Å": 12.95, "film's_density_g/cm³": 5.81}, "charge": "0", "metals_about_the_vacant_site_in_the_perfect_film": "In2GaZn", "atoms_within_4_Å_of_the_defect_or_described_below,_by_their_numbers_in_this_cell,_xyz_in_Å": "the vacant site: 0.00 0.00 0.00; In 16: 0.62 -1.50 0.95; Ga 47: 1.90 -0.36 -1.00; Zn 68: -0.03 1.71 1.64; O 91: -1.80 -1.46 1.00; O 143: 1.15 0.32 2.29; O 105: -1.90 1.95 0.53; O 138: -2.04 -0.45 -1.84; In 10: -2.84 0.11 0.02; O 149: 0.47 3.00 0.34; O 127: 2.00 0.95 -2.29; O 81: 0.18 -3.35 -0.13; O 74: -0.72 2.44 -2.25; O 95: 3.36 -0.50 0.22; Ga 46: -1.11 3.26 -0.60; Ga 26: 3.01 0.67 1.76; O 137: 2.32 -1.84 -2.12; O 82: 3.09 2.17 0.76; Ga 39: 1.10 2.46 -2.76; O 124: 2.14 -2.85 1.76; In 15: -2.15 1.19 -3.15", "about_this_form": ["In r²SCAN this form's highest filled level lies 0.3 to 0.7 eV under the conduction edge. "], "nuclei": [{"nucleus": "¹⁷O of atom 91", "is": "the most changed O within 4 Å", "neighbours_(and_how_many_O_each_metal_has)": "Ga at 1.89 Å (5 O), In at 2.12 Å (5 O), In at 2.34 Å (6 O), In at 2.42 Å (4 O)", "from_the_defect_Å": 2.52, "in_the_perfect_film": "Ga at 1.83 Å (5 O), In at 2.04 Å (5 O), In at 2.18 Å (6 O)", "moved_from_there_Å": 0.33, "in_the_perfect_film_in_r²SCAN": {"C_Q_MHz": 4.11, "η": 0.79}, "C_Q_MHz": {"r²SCAN": 2.73, "LAK": -2.57, "HSE06": -2.88}, "η": {"r²SCAN": 0.98, "LAK": 1.0, "HSE06": 1.0}}, {"nucleus": "¹¹⁵In of atom 16", "is": "a metal with a share of the trapped electrons", "neighbours": "O at 2.19, 2.19, 2.32 and 2.42 Å; nearest metal Ga at 2.59 Å", "from_the_defect_Å": 1.88, "in_the_perfect_film": "O at 2.14, 2.16, 2.19, 2.24, 2.29 and 2.56 Å; nearest metal Ga at 2.91 Å", "moved_from_there_Å": 0.42, "s_electrons_gained_in_r²SCAN": 0.16, "in_the_perfect_film_in_r²SCAN": {"C_Q_MHz": 263, "η": 0.61}, "C_Q_MHz": {"r²SCAN": -226, "LAK": -234, "HSE06": -249}, "η": {"r²SCAN": 0.97, "LAK": 0.91, "HSE06": 0.92}}, {"nucleus": "⁷¹Ga of atom 47", "is": "a metal with a share of the trapped electrons", "neighbours": "O at 1.83, 1.90 and 1.90 Å; nearest metal In at 2.59 Å", "from_the_defect_Å": 2.18, "in_the_perfect_film": "O at 1.81, 1.88, 1.89 and 1.89 Å; nearest metal In at 2.91 Å", "moved_from_there_Å": 0.39, "s_electrons_gained_in_r²SCAN": 0.09, "in_the_perfect_film_in_r²SCAN": {"C_Q_MHz": 21.1, "η": 0.93}, "C_Q_MHz": {"r²SCAN": -16.1, "LAK": -16.5, "HSE06": -16.9}, "η": {"r²SCAN": 0.34, "LAK": 0.42, "HSE06": 0.35}}], "other_atoms_within_4_Å": {"columns": "the atom (and its neighbours), its distance from the defect in Å, C_Q in MHz in the perfect film in r²SCAN, the same here in r²SCAN, LAK and HSE06, and η here in r²SCAN", "rows": ["Zn 68 (4 O, was 5 O) 2.37 22.1 32.0 32.6 32.4 0.52", "O 143 (InGa2Zn) 2.58 -1.00 -1.70 -1.71 -1.76 0.77", "O 105 (In2GaZn) 2.77 4.54 3.14 3.00 3.29 0.66", "O 138 (In2Ga) 2.78 5.36 5.05 4.63 5.29 0.75", "In 10 (5 O) 2.84 246 187 184 199 0.34", "O 149 (InGaZn) 3.06 4.64 4.46 4.12 4.66 0.27", "O 127 (Ga2Zn, was Ga2) 3.18 -4.80 -5.25 -4.92 -5.54 0.57", "O 81 (In4, was In3) 3.36 4.07 2.19 2.07 2.40 0.81", "O 74 (InGa2) 3.39 5.94 6.06 5.62 6.31 0.29", "O 95 (Ga2Zn2, was InGa2Zn) 3.40 -3.23 3.90 3.71 3.99 0.15", "Ga 46 (4 O) 3.50 -13.4 13.7 13.9 13.9 0.58", "Ga 26 (5 O) 3.55 -14.1 -23.8 -23.9 -24.6 0.30", "O 137 (InGaZn) 3.64 4.84 3.53 3.24 3.71 0.44", "O 82 (InGa2) 3.85 5.27 5.38 5.03 5.58 0.40", "Ga 39 (4 O) 3.85 -15.2 -15.8 -15.8 -16.5 0.37", "O 124 (In2Zn2) 3.97 2.05 2.14 2.06 2.23 0.40", "In 15 (5 O) 4.00 180 163 161 171 0.31"]}, "run_times": ["r²SCAN ground state, with core levels and field gradients, in VASP, 2 runs (173 to 174 atoms): 651 to 768 s each on 16 vCPUs (Intel Xeon).", "LAK ground state, with core levels and field gradients, in VASP (173 atoms): 622 s on 16 vCPUs (Intel Xeon).", "HSE06 ground state, with core levels and field gradients, in VASP (173 atoms): 3,869 s on 16 vCPUs (Intel Xeon)."]}